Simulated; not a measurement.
{"formula": "Sr2ZnIn4Ga3", "space_group": "P-4m2", "property": "optical response and colour of a metal", "method": {"name": "r²SCAN", "program": "dft", "known_error": "In our tests on 21 metals, its reflectance near 633 nm missed the measured one by 4 percentage points in the median, but by 19 to 28 in copper, TiN and AuAl₂, and in an earlier test by 38 in VN."}, "notes": ["The spectrum is that of independent particles, without local fields or spin–orbit coupling. The free electrons' damping isn't calculated, but taken as 0.1 eV. The transitions between bands are smeared by 0.1 eV, and their lifetimes, which would smooth peaks and dips, are left out.", "A reflectance is a flat surface's at normal incidence, and the colour is that of its mirror reflection in daylight. They and ε are means over polarisations. The film is free-standing and has that mean ε, and the sunlight is AM1.5G. The sphere is far smaller than the wavelength, and a value for a range is a mean over photon energy.", "The lowest plasmon is taken as the first energy at which ε₁ rises through zero with an ε₂ under 2, or under 5 if that zero is sharp. The strongest peak of energy loss can lie far higher. Over 8 eV ε₁ often grazes zero, so the plasmon can be many eV wide, and another zero could have counted. Its energy hasn't been tested against measurement."], "structure": {"cell": {"a": 4.622, "c": 11.526}, "sites": [["Sr", "2g", 0, 0.5, 0.2441], ["Zn", "1a", 0, 0, 0], ["In", "1c", 0.5, 0.5, 0.5], ["In", "1d", 0, 0, 0.5], ["In", "2g", 0, 0.5, 0.8702], ["Ga", "1b", 0.5, 0.5, 0], ["Ga", "2g", 0, 0.5, 0.6399]], "relaxed_in": "r²SCAN", "starting_structure": "a calculated one from the Alexandria database"}, "values": {"unscreened_plasma_energy_of_free_electrons_eV": 4.54, "least_unscreened_plasma_energy_over_polarisations_eV": 2.37, "polarisation_of_plasmon_and_onset": "across c", "lowest_plasmon_eV": 11.68, "interband_onset_eV": null, "reflectance_percent": {"450 nm": 62, "550 nm": 61, "633 nm": 60, "650 nm": 60}, "permittivity_at_633_nm": {"ε1": -0.88, "ε2": 28}, "interband_ε2": {"0.5 eV": 41, "0.75 eV": 21, "1 eV": 18, "1.25 eV": 24, "1.5 eV": 27, "2 eV": 27, "3 eV": 19, "5 eV": 4.2}, "plasmonic_quality_−ε1/ε2_at_633_nm": 0.03, "colour_CIELAB": {"L*": 82, "a*": -1, "b*": -1, "C*": 1}, "sunlight_absorbed_by_an_opaque_piece_percent": 38, "daylight_through_a_10_nm_film_percent": 16, "width_of_hyperbolic_range_eV": 0.07, "absorption_of_a_small_sphere_in_water_um2_per_um3": {"400 to 700 nm": 11, "700 to 1350 nm": 4.9}, "mean_interband_ε2_from_800_to_2500_nm": 24}, "ground_state": {"method": "r²SCAN", "program": "dft", "energy_above_hull_meV_per_atom": 35, "magnetic_order": "none"}, "notes_on_the_results": {"notes": ["The free electrons' plasma energy is 4.54 eV (5.3 across c and 2.4 along c). The plasmon is given for light polarised across c, where the crystal conducts best. That polarisation's ε₁ first rises through zero at 1.33 eV, but with an ε₂ of 16 that is too damped to count as a plasmon. The lowest zero that is sharp, or has little loss, is the plasmon at 11.68 eV.", "Up to 8 eV, the mean ε₂ of the transitions between bands has a local peak of 34 at 1.7 eV. For light polarised across c, the ε₂ of the transitions between bands is already over 1 at 0.3 eV, the lowest energy that is looked at, so no onset is given. A clear window, in which it stays under 1 just above the plasmon, is looked for only where the plasmon lies under 5 eV.", "At 633 nm, by axis, ε is −2.0 + 27i across c and 1.3 + 30i along c.", "Between 0.5 and 5 eV, a small sphere of it in water absorbs with its most prominent peak at 1.33 eV, where its cross-section for each volume is 6.6 μm² per μm³ and ε is −0.23 + 16i for the polarisation that absorbs most. By 5 eV that cross-section has risen further, to 106. The sphere's plasmon needs ε₁ near −3.5 and a small ε₂.", "From 0.89 eV to 0.96 eV the crystal is hyperbolic: ε₁ is negative for one polarisation and positive for another, and in both larger in size than ε₂. The loss matters least at 0.93 eV, where ε is −23 + 19i across c and 22 + 20i along c. Its lower end is set by the positive ε₁, and just beyond it ε is 19 + 19i along c. Its upper end is set by the negative ε₁, and just beyond it ε is −19 + 19i across c."]}, "run_times": {"this_property": ["r²SCAN single point with independent-particle optics (10 atoms, 256 k-points, 128-point k-mesh for the optics, 141 bands, k·p interpolation between the k-points): 2.2 min on 4 vCPUs (AMD EPYC)."]}}